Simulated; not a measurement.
{"formula": "AuInSe2", "space_group": "P-42_1m", "property": "electric field gradients and quadrupole couplings", "method": {"name": "r²SCAN+rVV10", "program": "dft", "known_error": "These runs use's own PAW data, which differ from the ground state's."}, "notes": ["The gradients are for atoms at rest. Vzz is the tensor's principal value of largest size. A coupling is the size of eQVzz/h, for the isotope's tabulated quadrupole moment Q (Stone, IAEA, INDC(NDS)-0833, 2021).", "Spin–orbit coupling is left out, which can move the gradients at and beside Au and In. In our tests it moved some heavy elements' by next to nothing, and Bi's in Bi₂Se₃ by over half.", "The remaining notes are on the crystal's structure and ground state.", "The gap in r²SCAN+rVV10 is typically 20 to 30% too narrow, by our tests.", "With spin–orbit coupling a gap in r²SCAN+rVV10 is usually too narrow, so it needn't be nearer the real one than the gap without."], "caution": "The crystal's structure or ground state is in some doubt; see the notes after the results.", "values": {"sites": {"Au": {"Vzz_1e21_V_per_m2": -49.6, "asymmetry": 0.33, "Vzz_axis": "at right angles to c (towards a neighbouring Se)", "isotope": "197Au", "quadrupole_coupling_size_MHz": 656, "highest_NQR_line_MHz": 334}, "In": {"Vzz_1e21_V_per_m2": -0.7, "asymmetry": 0.0, "isotope": "115In", "quadrupole_coupling_size_MHz": 13.0, "highest_NQR_line_MHz": 2.16}, "Se": {"Vzz_1e21_V_per_m2": 6.15, "asymmetry": 0.29}}}, "structure": {"cell": {"a": 5.818, "c": 6.338}, "sites": [["Au", "2c", 0, 0.5, 0.3031], ["In", "2a", 0, 0, 0], ["Se", "4e", 0.2077, 0.7077, 0.742]], "relaxed_in": "r²SCAN+rVV10", "starting_structure": "a calculated one from the Alexandria database"}, "ground_state": {"method": "r²SCAN+rVV10", "program": "dft", "energy_above_hull_meV_per_atom": 23, "magnetic_order": "none"}, "notes_on_the_results": {"notes": ["By Löwdin's projections in the DFT code, Au's d orbitals hold 9.71 electrons, and dxy + dx²−y² − (dxz + dyz)/2 − dz² is +0.19, with z along the axis of Vzz. These counts move charge from anions to cations, so they compare only between sites with like neighbours, and to about 0.03 electron. A positive imbalance makes Vzz more positive, but uneven p orbitals, which aren't counted, often outweigh it.", "The gradient at Au is less sure than the known error says. Those of linear gold(I) were 11 to 38% too small, and those of square-planar gold(III) up to 1.9 mm/s off, most of all where the measured one is near zero.", "The remaining notes are on the crystal's structure and ground state.", "Another structure of this formula, one from OQMD in space group I-42m, lies 7 meV per atom below the crystal."]}, "run_times": {"this_property": ["r²SCAN+rVV10 single point with electric field gradients (8 atoms, 192 k-points): 34 s on 4 vCPUs (Intel Xeon).", "r²SCAN+rVV10 single point (8 atoms, 192 k-points): 20 s on 4 vCPUs (AMD EPYC).", "Together these used 3.6 vCPU-minutes."]}}